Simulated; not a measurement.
{"formula": "BaSn2O3", "space_group": "C2/c", "property": "point defect", "of": {"defect": "K on Ba's site"}, "method": {"name": "HSE06 supercell at one k-point, with the atoms held where r²SCAN left them after a search in PBEsol, and corrected for its size", "program": "VASP 6.6.1, with our DFT code for the band gap and the permittivities, and pydefect 0.10.1 for the correction"}, "notes": ["Charges from +1 to −1 were calculated, in a supercell of 48 atoms whose images lie 10.2 Å apart. There, at one mean-value k-point, away from Γ, VASP relaxed nine defect structures with PBEsol, and then, with r²SCAN, the best at each charge that the defect held. A relaxation stops, often at its first step in the second functional, once it is predicted to gain under 4 meV more in the first or 8 meV in the second, and that gain is counted. One that runs out of steps may have up to 50 meV left. The size correction (after Kumagai and Oba) uses a static permittivity of 11 to 32 by axis.", "Only the nearest neighbours are listed, so longer bonds may be left out.", "A shallow level's depth isn't the hybrid's own, since the model takes its mass and permittivity from the study in r²SCAN.", "The remaining notes are on the crystal's structure and ground state.", "The gap in r²SCAN is typically 20 to 30% too narrow, by our tests."], "caution": "Some of these results are doubtful; see the notes after them.", "values": {"host_band_gap_eV": 1.73, "stable_charges": [0, -1], "transition_levels": [{"charges": "0/-1", "above_valence_band_eV": 0.04, "below_conduction_band_eV": 1.69, "kind": "shallow acceptor"}]}, "structure": {"cell": {"a": 5.69, "b": 10.822, "c": 8.15, "beta": 90.79}, "sites": [["Ba", "4e", 0, 0.0126, 0.25], ["Sn", "8f", 0.0063, 0.3238, 0.5065], ["O", "4e", 0, 0.6283, 0.25], ["O", "8f", 0.1341, 0.1419, 0.5191]], "relaxed_in": "r²SCAN", "starting_structure": "a calculated one from the Open Quantum Materials Database"}, "ground_state": {"method": "r²SCAN", "program": "our DFT code", "energy_above_hull_meV_per_atom": 83, "magnetic_order": "none"}, "notes_on_the_results": {"notes": ["VASP then ran HSE06 on two of the defect's structures and on the perfect cell, with the atoms held. Those are the states that were stable in r²SCAN or might become so, and the hybrid hasn't tested any other charge. The valence-band top is the perfect cell's highest level, moved by r²SCAN's step from its k-point to the true top, and the gap of 1.7 eV is HSE06's by our DFT code. These values leave out spin–orbit coupling, which hardly changes the ground state's gap.", "As the Fermi level rises through the gap, the defect's charge goes from 0 to −1. (0/−1) is shallow: no deeper state of its hole was found, and a hydrogen-like model with a calculated band mass of 0.73 free-electron masses binds it by roughly 0.039 eV. No positive state was found to be stable in the gap.", "Counting from the valence-band top, the study from r²SCAN's energies, in the same gap, has (0/−1) shallow, about 0.039 eV from the valence-band top by a hydrogen-like model.", "At a charge of −1, it has 4 O at 2.68 to 2.77 Å, where Ba had 6 O at 2.64 to 3.11 Å (of which 2 O are now 3.48 Å away).", "In HSE06 some of the charge is in a band at a charge of 0, so that state is left out.", "These further numbers aren't settled. A state at a charge of 0 isn't counted, since some of the charge is in a band. If it is counted, then by HSE06's own states, at 0 and −1, (0/−1) lies 0.23 eV above the valence-band top. The energy of so spread a hole depends on the cell. At its one k-point, the perfect crystal's highest filled level lies 0.11 eV below the valence-band top, and the hole gains up to 0.13 eV by exchange with itself.", "The remaining notes are on the crystal's structure and ground state.", "The crystal's relaxation began in space group P-1 with 12 atoms in the primitive cell, and ended within 0.03 Å of the higher symmetry of space group C2/c."], "on_the_method": {"known_error": "Only two deep acceptors' levels were checked, which were 0.06 and 0.13 eV deeper than measured."}}, "run_times": {"this_property": ["Our DFT code, r²SCAN single point (12 atoms, 48 k-points): 12 s on 4 vCPUs (AMD EPYC).", "Our DFT code, r²SCAN single point (12 atoms, 168 k-points): 12 s on 16 vCPUs (AMD EPYC).", "Our DFT code, HSE06 single point with band energies (12 atoms, 75 k-points, bands at 6 k-points): 6.8 min on 16 vCPUs (AMD EPYC).", "Our DFT code, r²SCAN single point with band energies (12 atoms, 80 k-points, bands at 4 k-points): 19 s on 4 vCPUs (AMD EPYC).", "Our DFT code, r²SCAN DFPT Γ-point phonons, permittivity and Born charges with their ground state (12 atoms, 75 k-points, further k-points of its own for the field's response): 69 s on 16 vCPUs (AMD EPYC).", "Our DFT code, r²SCAN DFPT Γ-point phonons with their ground state (12 atoms, 252 k-points): 1.8 min on 16 vCPUs (AMD EPYC).", "pydefect, finite-size charge corrections, 9 runs: 2 to 4 s each on 4 vCPUs (AMD EPYC), summing to 21 s.", "Its runs, timed or not, include those on the perfect crystal, and the semilocal search for the defect's structures."]}}